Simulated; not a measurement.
{"series": "EtCpH* → (EtCp)* + H* (EtCpH is 1-ethylcyclopentadiene, C7H10) (EtCp is ethylcyclopentadienyl, C7H9) on NiSi(111)", "what_changes": "the layer that covers the face", "about": "These values are gathered from the members' own records, and the series may have further members that aren't given here. A pair of members is compared in the methods that have both. The methods disagree on it if two put it in opposite orders, each by more than any stated margin, and it's otherwise too close to tell if one is within that margin. Signs are counted likewise. A percentage is null where the mean size is within the margin. Agreement between methods doesn't show that they're right.", "quantities": [{"quantity": "the top above the free molecule, in eV", "methods_and_checks": ["Plane-wave PAW DFT. rev-vdW-DF2 made the structures and vibrations, from starts that learned potentials proposed, and r²SCAN+rVV10, optB88-vdW and RPBE are single points on those structures. optB88-vdW is close kin to rev-vdW-DF2, so their agreement shows little. RPBE has no dispersion, so it binds large fragments too weakly, to the slab and to each other. A star marks what is adsorbed. Energies are electronic, with no zero-point energy unless they say so. PET-MAD ran with D3 dispersion. A covered cell keeps its whole layer, and no barrier to getting through that is counted. Against 15 barriers of small molecules on Ru, Rh, Ir and NiAl, derived from measurements (three are those of functionals that match molecular beams, one of them RPBE), the mean absolute error was 0.41 eV (46% of the mean size) in rev-vdW-DF2, 0.50 (55%) in r²SCAN+rVV10, 0.35 (39%) in optB88-vdW and 0.16 (18%) in RPBE. On average rev-vdW-DF2 put the 7 from the gas 0.56 eV (77%) too low, the 5 splittings on the surface 0.29 eV (31%) too low and the 3 recombinations 0.28 eV (22%) too high. In rev-vdW-DF2, 29 differences between them of over 0.2 eV (0.87 on average) were 58% off, and 86% had the right sign. So rev-vdW-DF2 missed our pass mark (0.2 eV and 25%, with differences under 50% off and 85% right in sign). RPBE met it. Trends between faces are barely tested. No measured case had a halogen, a precursor or a large ligand, or was on Mo or a silicide. That check is of clean faces. Among spectators only two values were checked, water's binding among O on Ru and CO's barrier to burning among O on Rh (with 0.44 of a layer, against the measured 0.5), and the mean absolute error was 0.18 eV (20% of the mean size) in rev-vdW-DF2, 0.33 (37%) in r²SCAN+rVV10, 0.18 (21%) in optB88-vdW and 0.27 (30%) in RPBE. These are too few for a pass."], "members": [{"member": "none", "rev-vdW-DF2": -1.39, "r²SCAN+rVV10": -1.67, "optB88-vdW": -1.33, "RPBE": 0.05}, {"member": "(EtCp)*, 3 in the cell, or 1.9 a nm² (EtCp is ethylcyclopentadienyl, C7H9)", "note": "Its own record lists doubts.", "rev-vdW-DF2": -1.21, "r²SCAN+rVV10": -1.42, "optB88-vdW": -1.26, "RPBE": 0.5}], "agreement": {"margin": 0.05, "all methods but RPBE": {"on_each_member's_sign": {"agree": 2, "disagree": 0}, "on_each_pair's_order": {"agree": 1, "disagree": 0}}, "all methods": {"on_each_member's_sign": {"agree": 0, "disagree": 1, "too_close_to_tell": 1}, "on_each_pair's_order": {"agree": 1, "disagree": 0}}, "r²SCAN+rVV10 against rev-vdW-DF2": {"on_each_member's_sign": {"agree": 2, "disagree": 0}, "on_each_pair's_order": {"agree": 1, "disagree": 0}, "mean_difference": -0.245, "mean_absolute_difference_as_percent_of_the_mean_size": 18.8, "mean_absolute_difference_in_changes_between_members_as_percent_of_their_mean_size": 38.9}, "optB88-vdW against rev-vdW-DF2": {"on_each_member's_sign": {"agree": 2, "disagree": 0}, "on_each_pair's_order": {"agree": 1, "disagree": 0}, "mean_difference": 0.005, "mean_absolute_difference_as_percent_of_the_mean_size": 4.2, "mean_absolute_difference_in_changes_between_members_as_percent_of_their_mean_size": 61.1}, "RPBE against rev-vdW-DF2": {"on_each_member's_sign": {"agree": 0, "disagree": 1, "too_close_to_tell": 1}, "on_each_pair's_order": {"agree": 1, "disagree": 0}, "mean_difference": 1.57, "mean_absolute_difference_as_percent_of_the_mean_size": 121.2, "mean_absolute_difference_in_changes_between_members_as_percent_of_their_mean_size": 150.0}}}]}